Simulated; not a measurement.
{"material": "amorphous SiO₂/largely crystalline HfO₂ with an oxide layer of 75% Al and 25% Ga", "family": "dipole layers between amorphous silica and largely crystalline hafnia", "design": {"dopant": "Ga", "codopant": "Al", "share": 75}, "added_cations_1e14_per_cm2": {"Al": 5.44, "Ga": 1.81}, "method": "Learned potentials made this structure. NEP89 quenched the two films, and PET-MAD relaxed them, and then, with every mass set to 25 u, melted the middle of the stack at 5000 K, held it at 3200 K for 4.5 ps, cooled it to 1400 K in 9 ps and then to 100 K, and relaxed it. r²SCAN at 500 eV (PAW, Γ point, dipole correction) then relaxed it for up to 12 steps, towards 0.12 eV/Å. Atoms tagged 0 stayed where the potentials put them, and those tagged 2 moved as one body. The undoped stacks' and crystalline oxides' values were calculated beforehand in the DFT code, with the same PAW files. A threshold shift is the vacuum step of a blank, which is the same stack with a layer of HfO₂, less this stack's.", "check_against_measurements": "This method missed its check: for six elements, differences between mean shifts were 0.32 V off, where 0.25 was allowed and predicting no change gives 0.44. That supports a large change's direction, and not its size. The other quantities are unchecked. Measured with Al alone, in other stacks: +40 mV for each 10¹⁴/cm² (Suarez-Segovia et al., IEEE Electron Device Letters), and +0.12 V for 0.56 nm of its oxide (Zheng et al., IEEE Transactions on Electron Devices, 2022). No measured shift was compared for Ga.", "limits": "There is no silicon channel, gate metal or fixed charge, and the layer was put at the interface by hand. The potentials have no explicit long-range electrostatics. PET-MAD's energies favour large dipoles more than r²SCAN's do, so it probably exaggerates differences between layers. The slab's free faces can set its gap. The melt's height is fixed by an assumed volume for each oxide, which the added thickness mostly repeats.", "note": "This is one small glass. Its step scatters from glass to glass by 0.6 to 1.2 V, depending on the layer, so only the mean of many is a prediction. A state's shares are as the DFT code divides it among the atoms, and another division would give other shares.", "zero_of_the_shifts": "The blank only adds HfO₂ to HfO₂, which should shift nothing, yet its vacuum step lies 0.26 ± 0.05 V from that of the stack with no layer, for an unknown cause. So the zero of these shifts is unsure by about that much, and those from the blank were mostly more negative than the measured ones.", "threshold_shift_of_all_cells_V": {"mean": 0.193, "standard_error": 0.076, "cells": 128, "mean_from_the_stack_with_no_layer": 0.458}, "r2SCAN": {"vacuum_step_hafnia_less_silica_eV": -1.081, "slab_gap_eV": 3.957, "highest_filled_state_shares": {"O": 0.95, "Si": 0.0, "Hf": 0.05, "Al": 0.0, "Ga": 0.0}, "lowest_empty_state_shares": {"O": 0.47, "Si": 0.0, "Hf": 0.51, "Al": 0.01, "Ga": 0.01}, "threshold_shift_V": -0.545, "largest_force_left_eV_per_angstrom": 0.086, "dopants": {"Al": {"effective_coordination_number": 4.36, "oxygen_bond_angstrom": 1.809, "share_of_its_oxygens_on_Si": 0.2, "share_of_its_oxygens_on_Hf": 0.65}, "Ga": {"effective_coordination_number": 4.8, "oxygen_bond_angstrom": 1.928, "share_of_its_oxygens_on_Si": 0.2, "share_of_its_oxygens_on_Hf": 0.8}}, "Si_O_Si_bridges": 43, "oxygens_on_one_Si": 10, "O_O_bonds": 0}, "structure_from_the_learned_potentials": {"cell_angstrom": [10.5, 10.5, 29.0], "elements": "O O O Si O Si Si Si O O O O O O Si O Si Si O O O O O O Si O Si O O Si Si Si O Si O O O Si Si O O O O O O O O Si O O O Si O Si O O O O O O Si O Si O Si O Si O Si O Si O O O O O O O Hf O O O O O O Hf Hf Hf O Hf O Hf O O Hf O O O O O O O O O O Hf O O Hf O O O O Hf O Hf Hf O O O O Hf O Hf O O Hf O O O Hf Hf O O Hf Hf Hf Hf O Hf Hf O O Hf Al Al O O O Al O O O O Al Al O O Al O Ga O O Ga", "tags": "10100011111111100111100011000101010111110011101110101110000000100111000011211211212212221111122212121121122211221111222221211221111121222221222111111111111111111111", "positions_angstrom": [[4.295, 8.488, 11.128], [4.009, 0.845, 6.045], [1.834, 2.302, 12.327], [4.506, 9.771, 6.16], [3.148, 3.468, 6.513], [2.521, 4.906, 7.109], [2.922, 5.074, 10.051], [9.239, 2.953, 9.532], [5.334, 5.38, 14.294], [10.463, 6.471, 12.969], [10.326, 0.899, 12.471], [1.995, 9.961, 11.825], [1.416, 5.55, 10.58], [9.274, 7.693, 15.233], [6.977, 2.76, 11.602], [4.399, 2.02, 8.405], [7.486, 9.611, 6.352], [4.962, 1.252, 9.76], [4.21, 2.851, 12.895], [3.74, 1.122, 10.834], [10.44, 9.049, 13.366], [7.993, 0.663, 6.21], [10.472, 0.589, 6.595], [8.596, 8.468, 5.937], [0.013, 7.647, 14.13], [6.201, 6.714, 11.916], [9.773, 7.464, 6.493], [3.448, 8.718, 5.449], [9.188, 4.302, 8.623], [3.267, 2.445, 11.65], [3.411, 1.947, 7.108], [6.529, 5.569, 13.08], [0.634, 7.739, 5.604], [0.27, 2.396, 11.956], [2.069, 1.305, 7.766], [3.521, 6.486, 19.081], [2.114, 7.459, 12.124], [2.224, 6.523, 15.942], [0.777, 6.722, 11.556], [8.219, 3.228, 10.714], [2.666, 6.396, 6.401], [0.243, 10.16, 8.99], [10.342, 7.734, 10.636], [3.129, 3.572, 10.515], [10.083, 3.557, 12.819], [9.349, 5.873, 6.42], [5.734, 10.302, 9.726], [2.676, 8.651, 11.175], [2.045, 8.388, 9.681], [8.902, 1.745, 8.489], [7.349, 1.586, 12.627], [9.834, 4.478, 7.134], [4.085, 5.93, 10.749], [0.908, 10.3, 12.989], [0.109, 2.608, 10.346], [1.863, 9.152, 7.289], [10.144, 7.732, 8.07], [6.03, 9.548, 5.579], [9.42, 3.087, 6.329], [0.948, 4.583, 7.283], [9.185, 1.55, 6.888], [3.348, 5.159, 8.466], [5.133, 7.127, 10.724], [7.209, 9.273, 7.914], [2.166, 7.961, 6.175], [5.926, 2.332, 10.464], [0.418, 8.516, 9.303], [6.51, 4.096, 12.416], [1.078, 0.036, 7.651], [4.611, 9.432, 7.758], [5.838, 8.989, 8.712], [5.655, 7.423, 9.101], [4.187, 10.442, 16.534], [3.266, 2.307, 15.629], [1.645, 4.341, 23.498], [8.585, 2.711, 17.644], [8.158, 4.319, 19.554], [4.084, 0.832, 23.548], [2.152, 0.39, 16.192], [8.254, 0.73, 19.534], [1.68, 2.595, 21.542], [0.752, 2.821, 15.447], [1.644, 0.841, 23.495], [6.897, 7.836, 23.499], [0.551, 0.796, 19.766], [5.522, 4.336, 22.025], [0.273, 4.338, 22.023], [8.19, 6.084, 23.123], [0.405, 4.492, 19.807], [7.194, 2.363, 19.305], [8.837, 9.196, 17.677], [1.622, 6.172, 19.403], [8.924, 2.147, 15.018], [4.087, 4.334, 23.549], [5.521, 0.834, 22.026], [9.334, 0.837, 23.551], [2.651, 1.56, 18.118], [1.682, 9.586, 21.541], [0.194, 0.579, 16.936], [9.337, 4.336, 23.549], [2.836, 4.052, 18.758], [0.623, 7.852, 19.64], [9.653, 2.589, 21.733], [7.398, 10.277, 15.346], [9.499, 4.779, 15.775], [8.188, 9.584, 23.124], [9.658, 9.589, 21.735], [4.405, 2.584, 21.736], [7.402, 9.415, 19.461], [5.943, 1.804, 17.721], [6.932, 6.087, 21.54], [9.656, 6.087, 21.73], [3.597, 9.475, 19.196], [4.686, 3.331, 14.702], [5.773, 7.859, 19.866], [2.248, 3.725, 16.607], [8.187, 2.586, 23.126], [4.406, 9.583, 21.733], [6.933, 9.581, 21.542], [6.896, 4.338, 23.496], [1.646, 7.835, 23.492], [4.377, 0.629, 18.542], [1.682, 6.083, 21.537], [9.454, 4.468, 18.045], [0.541, 3.126, 17.751], [4.407, 6.084, 21.733], [0.27, 0.84, 22.026], [5.682, 0.927, 20.001], [8.315, 7.709, 19.783], [5.594, 4.339, 19.769], [0.211, 9.64, 18.479], [1.484, 2.565, 19.449], [9.338, 7.834, 23.545], [5.692, 6.218, 17.904], [0.273, 7.835, 22.021], [5.525, 7.834, 22.026], [2.937, 6.083, 23.121], [2.936, 2.586, 23.124], [4.086, 7.833, 23.549], [7.159, 6.156, 19.398], [2.938, 9.583, 23.123], [6.93, 2.585, 21.543], [6.893, 0.835, 23.496], [4.505, 8.085, 18.25], [8.332, 6.16, 15.635], [9.93, 3.586, 14.52], [8.336, 6.043, 17.557], [2.454, 5.112, 15.162], [4.458, 4.442, 16.691], [7.595, 1.309, 14.296], [7.832, 5.766, 13.963], [6.865, 7.377, 15.861], [6.07, 1.954, 15.006], [3.702, 7.203, 16.335], [9.903, 2.056, 16.548], [4.451, 4.908, 18.532], [1.738, 0.097, 14.341], [1.736, 9.237, 17.312], [8.019, 8.769, 16.139], [1.346, 7.51, 15.043], [5.325, 6.209, 16.012], [6.073, 9.54, 17.87], [1.425, 5.94, 17.304], [5.963, 0.548, 16.319]]}, "structure_after_r2SCAN": {"cell_angstrom": [10.5, 10.5, 29.0], "elements": "O O O Si O Si Si Si O O O O O O Si O Si Si O O O O O O Si O Si O O Si Si Si O Si O O O Si Si O O O O O O O O Si O O O Si O Si O O O O O O Si O Si O Si O Si O Si O Si O O O O O O O Hf O O O O O O Hf Hf Hf O Hf O Hf O O Hf O O O O O O O O O O Hf O O Hf O O O O Hf O Hf Hf O O O O Hf O Hf O O Hf O O O Hf Hf O O Hf Hf Hf Hf O Hf Hf O O Hf Al Al O O O Al O O O O Al Al O O Al O Ga O O Ga", "tags": "10100011111111100111100011000101010111110011101110101110000000100111000011211211212212221111122212121121122211221111222221211221111121222221222111111111111111111111", "positions_angstrom": [[4.25, 8.461, 11.105], [4.009, 0.845, 6.045], [1.806, 2.228, 12.265], [4.506, 9.771, 6.16], [3.148, 3.468, 6.513], [2.521, 4.906, 7.109], [2.889, 5.061, 10.033], [9.252, 2.954, 9.508], [5.264, 5.405, 14.129], [10.375, 6.475, 12.887], [10.222, 0.945, 12.291], [1.879, 9.938, 11.656], [1.38, 5.541, 10.533], [9.158, 7.743, 15.069], [6.96, 2.734, 11.508], [4.399, 2.02, 8.405], [7.486, 9.611, 6.352], [4.967, 1.239, 9.736], [4.166, 2.914, 12.78], [3.759, 1.102, 10.82], [10.262, 9.088, 13.149], [7.993, 0.663, 6.21], [10.472, 0.589, 6.595], [8.596, 8.468, 5.937], [-0.121, 7.721, 13.965], [6.202, 6.698, 11.821], [9.773, 7.464, 6.493], [3.448, 8.718, 5.449], [9.188, 4.302, 8.623], [3.226, 2.43, 11.577], [3.411, 1.947, 7.108], [6.488, 5.536, 12.959], [0.634, 7.739, 5.604], [0.266, 2.426, 11.85], [2.069, 1.305, 7.766], [3.342, 6.662, 18.843], [2.064, 7.445, 12.088], [2.088, 6.652, 15.707], [0.733, 6.706, 11.502], [8.25, 3.207, 10.703], [2.666, 6.396, 6.401], [0.243, 10.16, 8.99], [10.317, 7.741, 10.602], [3.047, 3.54, 10.436], [10.118, 3.637, 12.664], [9.349, 5.873, 6.42], [5.74, 10.291, 9.727], [2.63, 8.617, 11.119], [2.036, 8.31, 9.621], [8.902, 1.745, 8.489], [7.276, 1.506, 12.469], [9.834, 4.478, 7.134], [4.053, 5.902, 10.749], [0.772, 10.311, 12.792], [0.162, 2.648, 10.241], [1.863, 9.152, 7.289], [10.144, 7.732, 8.07], [6.03, 9.548, 5.579], [9.42, 3.087, 6.329], [0.948, 4.583, 7.283], [9.185, 1.55, 6.888], [3.348, 5.159, 8.466], [5.093, 7.11, 10.682], [7.209, 9.273, 7.914], [2.166, 7.961, 6.175], [5.926, 2.369, 10.348], [0.413, 8.515, 9.284], [6.469, 4.055, 12.328], [1.078, 0.036, 7.651], [4.611, 9.432, 7.758], [5.838, 8.989, 8.712], [5.655, 7.423, 9.101], [4.022, 10.539, 16.315], [3.14, 2.411, 15.43], [1.438, 4.477, 23.246], [8.431, 2.794, 17.446], [7.954, 4.417, 19.348], [3.877, 0.968, 23.296], [1.976, 0.535, 15.96], [8.073, 0.818, 19.318], [1.473, 2.73, 21.289], [0.655, 2.837, 15.242], [1.437, 0.977, 23.242], [6.689, 7.971, 23.246], [0.375, 0.944, 19.518], [5.314, 4.471, 21.772], [0.066, 4.473, 21.77], [7.982, 6.22, 22.87], [0.208, 4.623, 19.564], [7.034, 2.448, 19.074], [8.711, 9.258, 17.475], [1.453, 6.302, 19.16], [8.791, 2.272, 14.824], [3.879, 4.47, 23.296], [5.314, 0.969, 21.773], [9.127, 0.973, 23.298], [2.486, 1.739, 17.886], [1.475, 9.721, 21.288], [0.02, 0.668, 16.708], [9.13, 4.472, 23.296], [2.641, 4.228, 18.54], [0.444, 7.971, 19.397], [9.446, 2.724, 21.48], [7.323, 10.314, 15.148], [9.454, 4.848, 15.636], [7.981, 9.72, 22.872], [9.451, 9.725, 21.482], [4.198, 2.72, 21.483], [7.238, 9.491, 19.227], [5.821, 1.882, 17.458], [6.724, 6.222, 21.287], [9.449, 6.222, 21.477], [3.486, 9.654, 18.97], [4.63, 3.366, 14.586], [5.594, 8.002, 19.604], [2.09, 3.859, 16.37], [7.98, 2.722, 22.873], [4.199, 9.719, 21.48], [6.725, 9.716, 21.289], [6.689, 4.474, 23.243], [1.439, 7.97, 23.24], [4.198, 0.807, 18.281], [1.475, 6.218, 21.284], [9.277, 4.555, 17.865], [0.365, 3.25, 17.516], [4.199, 6.219, 21.48], [0.063, 0.975, 21.773], [5.482, 1.091, 19.752], [8.132, 7.79, 19.565], [5.382, 4.512, 19.536], [0.071, 9.762, 18.259], [1.304, 2.708, 19.211], [9.131, 7.97, 23.292], [5.507, 6.359, 17.66], [0.066, 7.971, 21.768], [5.317, 7.969, 21.773], [2.73, 6.219, 22.868], [2.729, 2.721, 22.871], [3.879, 7.969, 23.296], [6.959, 6.25, 19.165], [2.73, 9.718, 22.87], [6.723, 2.72, 21.29], [6.686, 0.97, 23.243], [4.319, 8.25, 17.99], [8.24, 6.205, 15.471], [9.841, 3.68, 14.342], [8.145, 6.11, 17.338], [2.26, 5.238, 14.921], [4.274, 4.554, 16.482], [7.513, 1.327, 14.141], [7.799, 5.679, 13.838], [6.753, 7.433, 15.593], [5.974, 1.958, 14.815], [3.574, 7.317, 16.068], [9.756, 2.163, 16.36], [4.25, 5.075, 18.297], [1.593, 0.096, 14.143], [1.62, 9.38, 17.125], [7.89, 8.811, 15.951], [1.228, 7.683, 14.849], [5.2, 6.33, 15.783], [5.972, 9.604, 17.568], [1.3, 6.1, 17.07], [5.846, 0.541, 16.114]]}, "run_times": ["melt and quench of 2 cells with the learned potential PET-MAD, 64 runs (164 atoms): 2,020 to 6,448 s each on 4 vCPUs (AMD EPYC, Intel Xeon).", "r²SCAN relaxation, 128 runs (164 atoms): 102 to 666 s each on 16 vCPUs (AMD EPYC, Intel Xeon).", "HSE06 single point, 4 runs (164 atoms): 408 to 1,128 s each on 16 vCPUs (AMD EPYC, Intel Xeon)."]}